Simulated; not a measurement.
{"formula": "K2O2", "space_group": "Cmce", "property": "the cohesive energy, and the share of it that comes from correlation", "method": {"name": "AFQMC on cohesion, starting from the crystal as relaxed in r²SCAN", "program": "Our DFT code; VASP 6.6.1", "as_run": ["Our DFT code calculated the energy by auxiliary-field quantum Monte Carlo (AFQMC) for the structure that r²SCAN relaxed, in a supercell of 8 atoms at one k-point, with a basis made from PBEsol's orbitals. VASP carried it to the infinite crystal by the random-phase approximation (RPA) on Hartree–Fock orbitals."], "by_quantity": ["cohesive energy: AFQMC"], "in_general": "Auxiliary-field quantum Monte Carlo (AFQMC), without a constraint, in a supercell of up to 168 electrons, carried to the infinite crystal by Hartree–Fock and the random-phase approximation (RPA). It leaves out vibrations and spin–orbit coupling. Our DFT code does the random walk, with harder atomic datasets than a ground state's, at their own cutoff. VASP gives Hartree–Fock and the RPA. Our own scripts choose the supercells, extrapolate in the basis and the k-mesh, and add the parts.", "caveats": ["The error is judged from tests against measurements, the walk's noise and the supercell's shape."]}, "notes": ["Our DFT code calculated the energy by auxiliary-field quantum Monte Carlo (AFQMC) for the structure that r²SCAN relaxed, in a supercell of 8 atoms at one k-point, with a basis made from PBEsol's orbitals. VASP carried it to the infinite crystal by the random-phase approximation (RPA) on Hartree–Fock orbitals."], "caution": "Some of these results are doubtful; see the notes after them.", "values": {"cohesive_energy_by_AFQMC_in_eV_per_atom": 3.0, "correction_by_AFQMC_to_the_cohesive_energy_in_eV_per_atom": -0.03, "share_of_the_cohesive_energy_that_comes_from_correlation_in_%": 58}, "structure": {"cell": {"a": 6.694, "b": 6.961, "c": 6.45}, "sites": [["K", "8e", 0.25, 0.159, 0.25], ["O", "8f", 0, 0.0874, 0.5687]], "relaxed_in": "r²SCAN", "starting_structure": "a measured one from the Crystallography Open Database"}, "notes_on_the_results": {"notes": ["Cohesive energy by AFQMC: 3.00 ± 0.09 eV per atom, from free atoms that are calculated in the same way, without zero-point motion.", "r²SCAN itself gives 3.03 eV per atom, so the correction by AFQMC is −0.03 ± 0.09.", "That correction is no more than its error, so it doesn't settle whether the two methods disagree.", "On the same structure, Hartree–Fock gives 1.27 eV per atom, and with the RPA's correlation on its orbitals it gives 2.64. The walk adds 0.36 to that, since at a complete basis the RPA overstates the free atoms' correlation more than the crystal's. So correlation gives 58 ± 1% of the cohesive energy.", "The error is judged from tests against measurements, the walk's noise and the supercell's shape. Much of it cancels between two forms of one formula, whose corrections have differed by about 0.02 eV per atom in our runs. The walk had 169 orbitals, and was carried to a complete basis by walking with more for each electron in the same cell. The last part of that way is by a rule that we fitted on smaller crystals and free atoms. It adds 0.50 eV per atom to the walk's correction of the crystal's energy by the RPA, which the free atoms' calculated part largely cancels."], "on_the_method": {"uncertainty_of_the_calculation": {"cohesive energy": "0.09 eV per atom"}}}, "run_times": {"this_calculation": ["Our DFT code, PBEsol ground state (8 atoms, 18 k-points): 2 s on 4 vCPUs (AMD EPYC).", "Our DFT code, free-projection AFQMC energy with its PBEsol orbitals, 2 runs (8 atoms, 1 k-point, 52 correlated electrons): 8.6 min (169 orbitals, statistical error of 1.1 meV per atom) and 29 min (312 orbitals, statistical error of 0.9 meV per atom) on 32 vCPUs."]}}